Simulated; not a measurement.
{"formula": "KLiSO4", "space_group": "P6_3", "property": "band gap under pressure", "method": {"name": "r²SCAN, from cells of slightly less and more volume with the shape and atoms relaxed, at 0 K", "program": "dft", "known_error": "In our tests of r²SCAN on nine mostly stiff crystals without moments, the gap's dE/d ln V was on average 1.0 eV from the measured one and its dE/dP 7 meV per GPa, though a soft crystal's error per GPa can be many times that."}, "notes": ["The remaining notes are on the crystal's structure and ground state.", "The gap in r²SCAN is typically 20 to 30% too narrow, by our tests."], "structure": {"cell": {"a": 5.11, "c": 8.71}, "sites": [["K", "2a", 0, 0, 0], ["Li", "2b", "1/3", "2/3", 0.1871], ["S", "2b", "1/3", "2/3", 0.7983], ["O", "2b", "1/3", "2/3", 0.9683], ["O", "6c", 0.0574, 0.3946, 0.7432]], "relaxed_in": "r²SCAN", "starting_structure": "a measured one from the Crystallography Open Database"}, "values": {"gap_slope_with_pressure_meV_per_GPa": 88.7, "gap_slope_with_log_volume_eV": -3.51, "least_direct_gap_slope_with_log_volume_eV": -3.76, "hydrostatic_bulk_modulus_GPa": 39.5}, "ground_state": {"method": "r²SCAN", "program": "dft", "energy_above_hull_meV_per_atom": 0, "band_gap_eV": 6.11, "magnetic_order": "none"}, "notes_on_the_results": {"notes": ["With 2% less and more volume (steps of 0.02 in ln V), and the shape and atoms relaxed, the pressure changes by +0.83 and −0.75 GPa, which is a bulk modulus of 39.5 GPa. Each 1% of volume changes a by 0.38% and c by 0.24%.", "The r²SCAN gap changes by +70 meV when squeezed and by −71 meV when stretched, so dE/d ln V is −3.51 eV and dE/dP is 88.7 meV per GPa.", "The least direct gap changes by +75 meV when squeezed and by −76 meV when stretched, so its dE/d ln V is −3.76 eV and its dE/dP is 95.0 meV per GPa."]}, "run_times": {"this_property": ["r²SCAN relaxation in a fixed cell, 5 runs (14 atoms, 320 k-points): from 9 s (1 step) to 16 s (5 steps) on 16 vCPUs (AMD EPYC), summing to 59 s.", "r²SCAN single point with band energies, 3 runs (14 atoms, 75 k-points, bands at 27 k-points): 12 to 13 s each on 4 vCPUs (AMD EPYC), summing to 38 s.", "Together these used 18 vCPU-minutes."]}}